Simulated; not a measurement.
{"formula": "Hf3Zn4Ga2", "space_group": "C2/m", "property": "relaxed structure and formation energy", "method": {"name": "r²SCAN", "program": "dft", "known_error": "On alloys and other crystals with few anions or none in our tests, it missed measured formation enthalpies by 0.05 eV per atom and volumes by 1.5% on average. Its competing phases and elements may have used any of our builds. Put on one zero, their energies agreed within 0.13 meV per atom in nine of ten, but about one magnetic run in fifty ended in another state."}, "notes": ["A learned potential took the relaxation's first steps, and DFT finished it. No distortion of lower symmetry was looked for, except any that an order of spins or orbitals brings, so the crystal may be unstable against one.", "The values with spin–orbit coupling rest on a further run, with no atom moved. All the others leave it out.", "The hull is built from a list of measured and predicted phases of these elements, in the same method. Most of those were relaxed by a learned potential and then loosely by DFT, which in a few left the potential's cell as it was.", "In our tests the cohesive energies of 22 transition metals missed by 0.4 eV per atom on average, and a compound carries its elements' errors in proportion.", "The states at the Fermi level are averaged over about 0.1 eV.", "A label such as Hf1 counts that element's sites, in the structure's order.", "The formation energy is relative to hcp Hf, hcp Zn and α-Ga.", "Our list of phases has no other structure of this formula, so none was compared."], "structure": {"cell": {"a": 9.718, "b": 4.256, "c": 8.019, "beta": 116.15}, "sites": [["Hf", "2a", 0, 0, 0], ["Hf", "4i", 0.3318, 0, 0.3346], ["Zn", "4i", 0.0497, 0, 0.3854], ["Zn", "4i", 0.2743, 0, 0.944], ["Ga", "4i", 0.3902, 0, 0.7243]], "relaxed_in": "r²SCAN", "before_relaxation": {"source": "a calculated one from the Alexandria database", "space_group": "C2/m", "cell": {"a": 9.783, "b": 4.313, "c": 8.105, "beta": 116.75}, "sites": [["Hf", "2a", 0, 0, 0], ["Hf", "4i", 0.3319, 0, 0.3345], ["Zn", "4i", 0.0503, 0, 0.3859], ["Zn", "4i", 0.2758, 0, 0.9454], ["Ga", "4i", 0.3899, 0, 0.7239]]}}, "values": {"formation_energy_eV_per_atom": -0.402, "energy_above_hull_meV_per_atom": 1, "cohesive_energy_eV_per_atom": 3.81, "band_gap_eV": 0.0, "states_at_fermi_level_per_eV_per_atom": 0.34, "unenhanced_sommerfeld_coefficient_mJ_per_K2_per_mol_of_atoms": 0.8, "density_g_per_cm3": 10.45, "volume_Å3_per_atom": 16.54, "magnetic_order": "none", "formation_energy_with_spin_orbit_eV_per_atom": -0.401, "band_gap_with_spin_orbit_eV": 0.0, "states_at_fermi_level_with_spin_orbit_per_eV_per_atom": 0.34, "dimensions_of_bonding": 3, "is_polar": false, "nearest_neighbours_Å": {"Zn–Zn": 2.42, "Zn–Ga": 2.47, "Hf–Zn": 2.89}, "neighbours": {"Hf1": "8 Zn (2 at 2.89, 2 at 2.91 and 4 at 2.94 Å), 4 Ga at 2.91 Å and 2 Hf at 3.16 Å", "Hf2": "8 Zn at 2.90 to 2.94 Å, 4 Ga (3 at 2.92 and 1 at 2.94 Å) and 2 Hf at 3.16 and 3.18 Å", "Zn1": "2 Zn at 2.42 and 3.09 Å, 2 Ga at 2.47 Å and 6 Hf (2 at 2.90, 1 at 2.91 and 3 at 2.94 Å)", "Zn2": "3 Zn (2 at 2.44 and 1 at 3.09 Å), 2 Ga at 2.47 and 3.17 Å and 6 Hf at 2.89 to 2.94 Å", "Ga": "5 Zn (3 at 2.47, 1 at 3.17 and 1 at 3.23 Å) and 6 Hf (2 at 2.91, 3 at 2.92 and 1 at 2.94 Å)"}, "shortest_distances_of_other_pairs_Å": {"Ga–Ga": 3.97}, "lowest_mixture_of_other_formulas": [{"formula": "Hf2Zn3Ga", "space_group": "Fmmm", "share_of_atoms": 0.667, "formation_energy_eV_per_atom": -0.376, "structure_is_from": "Alexandria"}, {"formula": "HfZn2Ga", "space_group": "P4/mmm", "share_of_atoms": 0.222, "formation_energy_eV_per_atom": -0.385, "structure_is_from": "the Materials Project"}, {"formula": "HfGa", "space_group": "I4_1/amd", "share_of_atoms": 0.111, "formation_energy_eV_per_atom": -0.604, "structure_is_by_analogy": true}], "energy_above_that_mixture_meV_per_atom": 1}, "notes_on_the_results": {"notes": ["The HfGa in the mixture lies 29 meV per atom below a measured form, which is in space group Pbcm (COD 1522450).", "The relaxed crystal is itself among the listed phases, one from Alexandria.", "No lower state came from starting with parallel spins."]}, "run_times": {"relaxation_and_ground_state": ["The learned potential PET-MAD, first guess at the structure, which DFT may not use (9 atoms): 15 s on 4 vCPUs (AMD EPYC).", "r²SCAN single point, 2 runs (9 atoms): 11 s (72 k-points, spin-polarised) and 15 s (240 k-points, light settings) on 4 vCPUs (AMD EPYC).", "r²SCAN single point, 3 runs (9 atoms): from 9 s (240 k-points, spin-polarised, light settings) to 12 s (576 k-points) on 16 vCPUs (AMD EPYC), summing to 30 s.", "r²SCAN relaxation, 2 runs (9 atoms): 13 s (240 k-points, 5 steps) and 17 s (576 k-points, 4 steps) on 16 vCPUs (AMD EPYC).", "r²SCAN single point with band energies (9 atoms, 288 k-points, bands at 414 k-points): 19 s on 16 vCPUs (AMD EPYC).", "r²SCAN single point with density of states (9 atoms, 144 k-points, 1,152-point k-mesh for the density of states): 12 s on 16 vCPUs (AMD EPYC).", "r²SCAN+SOC single point with density of states (9 atoms, 144 k-points, 1,152-point k-mesh for the density of states): 41 s on 16 vCPUs (AMD EPYC).", "Together these used 38 vCPU-minutes."]}}